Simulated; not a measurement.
{"formula": "Sc6Ge2SbTe3", "space_group": "C2/m", "property": "optical response and colour of a metal", "method": {"name": "r²SCAN", "program": "dft", "known_error": "In our tests on 21 metals, its reflectance near 633 nm missed the measured one by 4 percentage points in the median, but by 19 to 28 in copper, TiN and AuAl₂, and in an earlier test by 38 in VN."}, "notes": ["The spectrum is that of independent particles, without local fields or spin–orbit coupling. The free electrons' damping isn't calculated, but taken as 0.1 eV. The transitions between bands are smeared by 0.1 eV, and their lifetimes, which would smooth peaks and dips, are left out.", "A reflectance is a flat surface's at normal incidence, and the colour is that of its mirror reflection in daylight. They and ε are means over polarisations. The film is free-standing and has that mean ε, and the sunlight is AM1.5G. The sphere is far smaller than the wavelength, and a value for a range is a mean over photon energy.", "The lowest plasmon is taken as the first energy at which ε₁ rises through zero with an ε₂ under 2, or under 5 if that zero is sharp. The strongest peak of energy loss can lie far higher."], "values": {"unscreened_plasma_energy_of_free_electrons_eV": 2.82, "least_unscreened_plasma_energy_over_polarisations_eV": 2.53, "polarisation_of_plasmon_and_onset": "in the direction in which the crystal conducts best", "lowest_plasmon_eV": 0.66, "interband_onset_eV": 0.61, "width_of_clear_window_above_plasmon_eV": 0.0, "reflectance_percent": {"450 nm": 39, "550 nm": 39, "633 nm": 43, "650 nm": 45}, "permittivity_at_633_nm": {"ε1": 5.2, "ε2": 14}, "interband_ε2": {"0.5 eV": 0.65, "0.75 eV": 2.3, "1 eV": 7.2, "1.25 eV": 12, "1.5 eV": 16, "2 eV": 13, "3 eV": 12, "5 eV": 7.8}, "colour_CIELAB": {"L*": 69, "a*": 3, "b*": 0, "C*": 3}, "sunlight_absorbed_by_an_opaque_piece_percent": 58, "daylight_through_a_10_nm_film_percent": 35, "width_of_hyperbolic_range_eV": 0.0, "absorption_of_a_small_sphere_in_water_um2_per_um3": {"400 to 700 nm": 14, "700 to 1350 nm": 4.1}, "mean_interband_ε2_from_800_to_2500_nm": 7.7}, "structure": {"cell": {"a": 17.877, "b": 4.059, "c": 8.222, "beta": 103.9}, "sites": [["Sc", "4i", 0.1679, 0, 0.1125], ["Sc", "4i", 0.1752, 0, 0.5663], ["Sc", "4i", 0.4875, 0, 0.7488], ["Ge", "4i", 0.332, 0, 0.6639], ["Sb", "2a", 0, 0, 0], ["Te", "2c", 0, 0, 0.5], ["Te", "4i", 0.3365, 0, 0.1659]], "relaxed_in": "r²SCAN", "starting_structure": "a calculated one from the Alexandria database"}, "ground_state": {"method": "r²SCAN", "program": "dft", "energy_above_hull_meV_per_atom": 10, "magnetic_order": "none"}, "notes_on_the_results": {"notes": ["The free electrons' plasma energy is 2.82 eV (3.0 along b, 2.9 at 43° from c and 2.5 at 29° from a). The plasmon is given for light polarised in the direction in which the crystal conducts best. With the transitions between bands, the lowest plasmon lies at 0.66 eV, where that polarisation's ε₁ rises through zero and ε₂, with the free electrons' part, is 4.8. With such a loss a zero counts only if its width is under a fifth of its energy, and this one's width is 0.13 eV, which depends on the assumed damping.", "Up to 8 eV, the mean ε₂ of the transitions between bands has a local peak of 17 at 1.7 eV. For light polarised in the direction in which the crystal conducts best, the ε₂ of the transitions between bands first reaches 1 at 0.61 eV. It is over 1 at the plasmon, so no clear window, in which it would stay under 1, opens there.", "At 633 nm, depending on the polarisation, the reflectance runs from 42 to 45%, a contrast of 3 points.", "Between 0.5 and 5 eV, a small sphere of it in water absorbs with its most prominent peak at 0.60 eV, where its cross-section for each volume is 13 μm² per μm³ and ε is −1.6 + 3.6i for the polarisation that absorbs most. By 5 eV that cross-section has risen further, to 60. The sphere's plasmon needs ε₁ near −3.5 and a small ε₂.", "From 4.41 eV to 6.08 eV, ε₁ is negative for one polarisation and positive for another. But to count as hyperbolic it has to be larger in size than ε₂ in both, and no such range is 0.05 eV wide. Within that stretch it comes nearest at 5.30 eV, where ε is −0.88 + 6.7i at 50° from c and 0.83 + 6.5i at 36° from a."]}, "run_times": {"this_property": ["r²SCAN single point with independent-particle optics (12 atoms, 240 k-points, 120-point k-mesh for the optics, 191 bands, k·p interpolation between the k-points): 55 s on 16 vCPUs (AMD EPYC)."]}}